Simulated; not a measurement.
{"material": "amorphous SiO₂/largely crystalline HfO₂ with an oxide layer of 75% Ti and 25% V", "family": "dipole layers between amorphous silica and largely crystalline hafnia", "design": {"dopant": "V", "codopant": "Ti", "share": 75}, "added_cations_1e14_per_cm2": {"Ti": 5.44, "V": 1.81}, "method": "Learned potentials made this structure. NEP89 quenched the two films, and PET-MAD relaxed them, and then, with every mass set to 25 u, melted the middle of the stack at 5000 K, held it at 3200 K for 4.5 ps, cooled it to 1400 K in 9 ps and then to 100 K, and relaxed it. r²SCAN at 500 eV (PAW, Γ point, dipole correction) then relaxed it for up to 12 steps, towards 0.12 eV/Å. Atoms tagged 0 stayed where the potentials put them, and those tagged 2 moved as one body. The undoped stacks' and crystalline oxides' values were calculated beforehand in the DFT code, with the same PAW files. A threshold shift is the vacuum step of a blank, which is the same stack with a layer of HfO₂, less this stack's.", "check_against_measurements": "This method missed its check: for six elements, differences between mean shifts were 0.32 V off, where 0.25 was allowed and predicting no change gives 0.44. That supports a large change's direction, and not its size. The other quantities are unchecked. Measured with Ti alone, in other stacks: about +0.25 V for 1 nm of its oxide (Maeng et al., Applied Physics Letters 96, 082905, 2010). No measured shift was compared for V.", "limits": "There is no silicon channel, gate metal or fixed charge, and the layer was put at the interface by hand. The potentials have no explicit long-range electrostatics. PET-MAD's energies favour large dipoles more than r²SCAN's do, so it probably exaggerates differences between layers. The slab's free faces can set its gap. The melt's height is fixed by an assumed volume for each oxide, which the added thickness mostly repeats.", "note": "This is one small glass. Its step scatters from glass to glass by 0.6 to 1.2 V, depending on the layer, so only the mean of many is a prediction. A state's shares are as the DFT code divides it among the atoms, and another division would give other shares.", "zero_of_the_shifts": "The blank only adds HfO₂ to HfO₂, which should shift nothing, yet its vacuum step lies 0.26 ± 0.05 V from that of the stack with no layer, for an unknown cause. So the zero of these shifts is unsure by about that much, and those from the blank were mostly more negative than the measured ones. This layer's mean shift is negative from the blank and positive from the stack with no layer, so the calculation doesn't show which way it moves a threshold.", "threshold_shift_of_all_cells_V": {"mean": -0.18, "standard_error": 0.066, "cells": 126, "mean_from_the_stack_with_no_layer": 0.095}, "r2SCAN": {"vacuum_step_hafnia_less_silica_eV": -1.972, "slab_gap_eV": 2.735, "highest_filled_state_shares": {"O": 0.94, "Si": 0.0, "Hf": 0.04, "Ti": 0.02, "V": 0.0}, "lowest_empty_state_shares": {"O": 0.25, "Si": 0.0, "Hf": 0.02, "Ti": 0.12, "V": 0.61}, "threshold_shift_V": 0.349, "largest_force_left_eV_per_angstrom": 0.681, "dopants": {"Ti": {"effective_coordination_number": 4.38, "oxygen_bond_angstrom": 1.879, "share_of_its_oxygens_on_Si": 0.2, "share_of_its_oxygens_on_Hf": 0.56}, "V": {"effective_coordination_number": 3.85, "oxygen_bond_angstrom": 1.705, "share_of_its_oxygens_on_Si": 0.12, "share_of_its_oxygens_on_Hf": 0.25}}, "Si_O_Si_bridges": 45, "oxygens_on_one_Si": 6, "O_O_bonds": 0}, "structure_from_the_learned_potentials": {"cell_angstrom": [10.5, 10.5, 29.0], "elements": "O Si O Si O O O Si Si Si Si O O O O O O O Si O O O O O O O O Si Si O O O Si Si Si Si O O O O O Si O Si Si O O Si O O O Si Si Si O O Si O O O O O O O O O O Si Si O O Si O O O O Hf O Hf O Hf O O O O O O O Hf O O O O Hf O Hf Hf Hf Hf Hf O O O O O O O O Hf Hf O O O O O O O O Hf Hf O O Hf O Hf O O Hf O Hf O Hf O O Hf O Hf O Hf Hf O Hf O O O Ti O O O O Ti O O Ti O O Ti O O O Ti O O O Ti V O O V", "tags": "1110001101110111100011001101110100101100111100011110000000010000010000011221121111111212211212212211222212111121112221121222222221121121221211221111111111111111111111111", "positions_angstrom": [[8.368, 5.721, 12.435], [4.357, 0.149, 12.397], [6.553, 2.506, 9.76], [8.991, 2.382, 6.304], [5.299, 9.043, 7.203], [9.316, 6.219, 5.218], [5.231, 4.582, 18.032], [9.118, 1.611, 11.541], [4.609, 7.704, 7.786], [1.874, 4.581, 11.479], [6.207, 2.514, 11.344], [1.73, 10.0, 10.01], [9.418, 9.768, 7.565], [1.03, 8.216, 12.169], [6.953, 5.555, 9.676], [4.3, 9.237, 11.589], [4.369, 5.189, 9.429], [3.86, 3.095, 8.091], [1.38, 1.75, 6.663], [6.755, 5.609, 5.21], [0.409, 5.28, 11.909], [4.889, 7.958, 9.324], [10.026, 8.776, 5.217], [5.055, 3.831, 5.951], [5.671, 4.054, 11.523], [8.76, 1.144, 9.974], [8.08, 2.36, 7.658], [4.192, 7.837, 10.76], [9.362, 4.894, 11.432], [2.623, 7.61, 10.325], [10.437, 7.407, 7.415], [7.479, 2.001, 12.227], [5.292, 5.45, 5.884], [2.692, 6.386, 6.235], [2.537, 0.708, 9.309], [8.342, 5.941, 8.843], [5.096, 6.644, 11.42], [9.456, 5.428, 9.877], [0.071, 2.704, 6.576], [8.96, 0.892, 5.599], [2.039, 4.36, 9.867], [1.872, 1.68, 11.916], [9.348, 3.297, 11.399], [1.316, 8.555, 10.585], [9.948, 10.167, 6.067], [8.339, 5.241, 7.403], [8.464, 3.611, 5.385], [7.559, 1.532, 8.951], [8.827, 0.082, 12.347], [0.304, 1.324, 11.826], [5.082, 1.374, 11.646], [4.161, 2.634, 6.569], [5.199, 0.071, 7.718], [8.218, 5.172, 5.784], [0.951, 0.298, 6.064], [2.693, 2.35, 5.897], [10.4, 7.28, 5.784], [2.547, 5.174, 7.328], [3.906, 0.121, 8.696], [10.417, 8.337, 9.801], [8.208, 7.57, 8.684], [5.4, 6.366, 7.251], [3.919, 6.022, 5.2], [6.625, 0.3, 8.425], [1.715, 1.569, 8.226], [2.694, 1.738, 10.512], [4.995, 1.237, 6.592], [9.597, 8.398, 8.415], [3.162, 4.442, 8.656], [3.12, 7.67, 7.129], [1.366, 6.71, 5.383], [5.584, 5.35, 10.51], [4.483, 4.92, 15.428], [1.779, 9.738, 23.795], [1.78, 6.24, 23.8], [10.22, 6.551, 14.248], [4.039, 4.546, 19.712], [1.777, 2.738, 23.796], [6.566, 9.546, 18.396], [10.247, 6.331, 20.012], [4.019, 1.303, 19.588], [7.728, 7.798, 18.337], [0.249, 3.065, 16.267], [2.858, 3.228, 17.008], [6.805, 3.178, 16.51], [4.184, 4.491, 21.786], [2.814, 2.928, 19.662], [9.433, 4.496, 21.785], [2.929, 7.989, 23.371], [5.06, 9.77, 19.829], [0.141, 9.751, 20.161], [9.437, 7.988, 21.786], [2.819, 7.257, 14.342], [2.926, 0.989, 23.368], [6.704, 0.991, 21.982], [1.149, 6.494, 18.302], [0.343, 9.738, 22.266], [5.594, 6.24, 22.27], [4.076, 7.767, 19.613], [9.222, 8.136, 19.662], [9.43, 0.995, 21.783], [1.459, 4.491, 21.981], [9.47, 9.742, 23.734], [9.468, 2.743, 23.736], [7.748, 5.042, 18.717], [9.472, 6.24, 23.742], [5.263, 7.75, 17.998], [2.78, 6.097, 19.615], [8.638, 2.56, 15.989], [9.437, 4.282, 19.62], [6.708, 4.492, 21.98], [2.679, 5.77, 12.222], [0.115, 2.527, 20.086], [2.363, 8.432, 18.788], [4.18, 0.99, 21.786], [7.031, 6.24, 23.799], [4.221, 9.741, 23.744], [8.047, 9.744, 19.931], [6.783, 2.982, 18.558], [8.175, 0.991, 23.368], [2.388, 0.664, 18.6], [4.221, 6.238, 23.739], [8.18, 7.989, 23.37], [1.464, 7.99, 21.98], [2.926, 4.488, 23.37], [7.027, 2.742, 23.797], [6.711, 7.989, 21.982], [5.59, 2.741, 22.27], [7.03, 9.739, 23.796], [9.038, 1.13, 19.622], [4.639, 1.878, 15.268], [5.592, 9.739, 22.271], [8.027, 2.796, 20.252], [6.046, 10.034, 16.498], [0.341, 2.741, 22.267], [10.478, 8.28, 18.087], [8.178, 4.491, 23.369], [1.455, 0.99, 21.979], [1.229, 2.564, 18.112], [0.343, 6.241, 22.27], [5.371, 2.852, 20.193], [6.637, 6.221, 17.506], [4.186, 7.996, 21.789], [4.217, 2.74, 23.738], [3.435, 10.016, 15.799], [0.019, 4.801, 15.506], [4.956, 1.899, 17.953], [8.28, 0.85, 14.979], [10.449, 0.738, 18.019], [10.324, 5.886, 16.87], [1.069, 9.814, 18.581], [8.924, 4.186, 14.876], [7.362, 6.373, 15.69], [7.716, 10.274, 13.644], [1.74, 4.957, 14.658], [0.779, 4.461, 18.67], [8.361, 6.66, 14.093], [2.623, 6.307, 16.894], [7.969, 8.429, 13.872], [2.841, 0.647, 12.799], [4.549, 3.234, 16.499], [8.954, 2.85, 18.035], [5.403, 10.294, 13.676], [7.32, 0.966, 18.416], [1.383, 6.739, 13.178], [3.046, 5.853, 15.328], [5.307, 6.209, 20.202], [2.019, 3.238, 12.363], [4.836, 0.155, 15.424]]}, "structure_after_r2SCAN": {"cell_angstrom": [10.5, 10.5, 29.0], "elements": "O Si O Si O O O Si Si Si Si O O O O O O O Si O O O O O O O O Si Si O O O Si Si Si Si O O O O O Si O Si Si O O Si O O O Si Si Si O O Si O O O O O O O O O O Si Si O O Si O O O O Hf O Hf O Hf O O O O O O O Hf O O O O Hf O Hf Hf Hf Hf Hf O O O O O O O O Hf Hf O O O O O O O O Hf Hf O O Hf O Hf O O Hf O Hf O Hf O O Hf O Hf O Hf Hf O Hf O O O Ti O O O O Ti O O Ti O O Ti O O O Ti O O O Ti V O O V", "tags": "1110001101110111100011001101110100101100111100011110000000010000010000011221121111111212211212212211222212111121112221121222222221121121221211221111111111111111111111111", "positions_angstrom": [[8.372, 6.062, 12.339], [4.25, 0.123, 12.36], [6.558, 2.491, 9.77], [8.991, 2.382, 6.304], [5.299, 9.043, 7.203], [9.316, 6.219, 5.218], [5.282, 5.119, 17.846], [9.372, 1.847, 11.4], [4.609, 7.704, 7.786], [1.883, 4.747, 11.45], [6.112, 2.409, 11.324], [1.772, 10.19, 10.113], [9.418, 9.768, 7.565], [1.045, 8.426, 12.097], [6.973, 5.512, 9.699], [4.226, 9.162, 11.65], [4.386, 5.147, 9.44], [3.86, 3.095, 8.091], [1.38, 1.75, 6.663], [6.755, 5.609, 5.21], [0.371, 5.242, 11.98], [4.913, 7.938, 9.329], [10.026, 8.776, 5.217], [5.055, 3.831, 5.951], [5.662, 3.978, 11.533], [8.793, 1.235, 9.973], [8.08, 2.36, 7.658], [4.169, 7.802, 10.744], [9.304, 5.053, 11.463], [2.61, 7.72, 10.188], [10.437, 7.407, 7.415], [7.289, 1.751, 12.255], [5.292, 5.45, 5.884], [2.692, 6.386, 6.235], [2.603, 0.808, 9.305], [8.342, 5.941, 8.843], [5.087, 6.604, 11.402], [9.484, 5.463, 9.877], [0.071, 2.704, 6.576], [8.96, 0.892, 5.599], [1.999, 4.473, 9.842], [2.075, 1.962, 11.739], [8.97, 3.465, 11.573], [1.357, 8.698, 10.524], [9.948, 10.167, 6.067], [8.339, 5.241, 7.403], [8.464, 3.611, 5.385], [7.555, 1.538, 8.942], [9.428, 0.643, 12.545], [0.524, 1.947, 11.295], [5.008, 1.231, 11.472], [4.161, 2.634, 6.569], [5.199, 0.071, 7.718], [8.218, 5.172, 5.784], [0.951, 0.298, 6.064], [2.693, 2.35, 5.897], [10.4, 7.28, 5.784], [2.547, 5.174, 7.328], [3.906, 0.121, 8.696], [10.454, 8.459, 9.763], [8.208, 7.57, 8.684], [5.4, 6.366, 7.251], [3.919, 6.022, 5.2], [6.625, 0.3, 8.425], [1.715, 1.569, 8.226], [2.927, 1.951, 10.37], [4.995, 1.237, 6.592], [9.597, 8.398, 8.415], [3.162, 4.442, 8.656], [3.12, 7.67, 7.129], [1.366, 6.71, 5.383], [5.596, 5.296, 10.522], [4.553, 5.37, 15.22], [1.804, 10.289, 23.607], [1.805, 6.791, 23.611], [10.193, 6.959, 14.114], [4.076, 5.102, 19.513], [1.802, 3.288, 23.608], [6.614, 10.075, 18.242], [10.283, 6.876, 19.828], [4.056, 1.842, 19.416], [7.776, 8.327, 18.159], [0.281, 3.552, 16.144], [2.934, 3.74, 16.822], [6.829, 3.658, 16.348], [4.209, 5.041, 21.598], [2.867, 3.472, 19.489], [9.458, 5.046, 21.596], [2.954, 8.54, 23.183], [5.098, 10.312, 19.657], [0.193, 10.292, 19.962], [9.462, 8.539, 21.598], [2.839, 7.589, 14.206], [2.951, 1.539, 23.18], [6.729, 1.542, 21.794], [1.196, 7.021, 18.124], [0.368, 10.289, 22.078], [5.619, 6.79, 22.082], [4.107, 8.314, 19.431], [9.277, 8.682, 19.462], [9.455, 1.545, 21.595], [1.484, 5.041, 21.793], [9.495, 10.293, 23.546], [9.493, 3.293, 23.547], [7.79, 5.578, 18.536], [9.496, 6.791, 23.553], [5.306, 8.267, 17.836], [2.812, 6.647, 19.465], [8.673, 3.0, 15.895], [9.48, 4.83, 19.434], [6.733, 5.042, 21.792], [2.608, 6.044, 12.08], [0.155, 3.074, 19.908], [2.4, 8.967, 18.601], [4.205, 1.54, 21.597], [7.056, 6.79, 23.61], [4.246, 10.292, 23.555], [8.102, 10.283, 19.757], [6.818, 3.529, 18.406], [8.2, 1.541, 23.179], [2.417, 1.204, 18.47], [4.246, 6.788, 23.551], [8.205, 8.54, 23.182], [1.488, 8.54, 21.792], [2.951, 5.038, 23.182], [7.052, 3.293, 23.609], [6.736, 8.539, 21.793], [5.615, 3.292, 22.081], [7.054, 10.289, 23.608], [9.083, 1.673, 19.448], [4.67, 2.306, 15.072], [5.616, 10.29, 22.082], [8.068, 3.34, 20.092], [6.036, 10.523, 16.384], [0.366, 3.291, 22.078], [10.519, 8.813, 17.884], [8.203, 5.041, 23.181], [1.48, 1.54, 21.791], [1.312, 3.103, 17.948], [0.368, 6.792, 22.082], [5.406, 3.402, 20.012], [6.68, 6.756, 17.334], [4.211, 8.546, 21.6], [4.242, 3.29, 23.55], [3.342, 10.539, 15.887], [-0.015, 5.27, 15.382], [4.994, 2.414, 17.784], [8.283, 1.267, 14.952], [10.479, 1.285, 17.831], [10.313, 6.378, 16.746], [1.102, 10.351, 18.357], [8.936, 4.574, 14.738], [7.408, 6.915, 15.497], [7.922, 10.872, 13.446], [1.732, 5.355, 14.552], [0.846, 4.992, 18.505], [8.345, 7.193, 13.887], [2.712, 6.745, 16.785], [7.994, 8.946, 13.554], [2.756, 0.765, 12.658], [4.637, 3.674, 16.278], [8.979, 3.396, 17.892], [5.158, 10.448, 13.72], [7.371, 1.506, 18.239], [1.383, 6.982, 13.124], [3.077, 6.221, 15.226], [5.346, 6.75, 20.016], [2.334, 3.454, 12.332], [4.752, 0.57, 15.363]]}, "run_times": ["melt and quench of 2 cells with the learned potential PET-MAD, 64 runs (169 atoms): 1,965 to 6,290 s each on 4 vCPUs (AMD EPYC, Intel Xeon).", "r²SCAN relaxation, 128 runs (169 atoms): 113 to 1,026 s each on 16 vCPUs (AMD EPYC, Intel Xeon).", "HSE06 single point, 4 runs (169 atoms): 698 to 1,092 s each on 16 vCPUs (AMD EPYC, Intel Xeon)."]}